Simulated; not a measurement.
{"title": "The residual resistivity of VSi2 (C40) with V on sites of Si, 5.8 for each 100 of all its sites, which is 9% of its Si sites", "composition, at.%": {"V": 39.2, "Si": 60.8}, "the perfect crystal": "VSi2 (C40), P6_222 (180)", "series": ["The residual resistivity of VSi2 (C40) with V on sites of Si", "The residual resistivity of VSi2 (C40) with defects, about 6 for each 100 of all the crystal's sites", "The residual resistivity of silicides with the other element on sites of Si, about 6 for each 100 of all the crystal's sites"], "method": "The Kubo–Greenwood formula, summed by our own script on the levels and velocities of plane-wave PAW DFT in VASP 6.6.1, in r²SCAN, PBEsol and LDA, all on structures that PBEsol relaxed at 400 eV on 2×2×2 k-points. Each method has one self-consistent run on each cell, on 8 other inequivalent k-points, at 400 eV, with a Gaussian smearing of 0.1 eV and the PBE PAW datasets Si and V_pv. These cells have no spin, since PBEsol, begun with parallel moments, had kept none over 0.15 μB by the end of its relaxation, though its iterations can lose weak ones. A periodic cell conducts perfectly by itself, so each one's conductivity, as a mean over directions, was summed with an added scattering rate η of 0.1 to 0.5 eV (a Lorentzian's half width), and fitted to 1/(ρ + aη) + cη. The result is the cells' mean ρ, and the extrapolation is our own. The atoms are at rest, so it leaves out phonons, as well as grain boundaries, surfaces, spin–orbit coupling and localisation beyond the cell.", "structures found by": "Three supercells of different shapes each had 63 V and 126 Si sites. In each, 11 random Si atoms were replaced by V. Each cell was shaken and relaxed on the learned potential PET-MAD, and PBEsol then relaxed its atoms and its cell. The disorder is frozen in, and wasn't annealed. We didn't calculate whether the crystal would hold so much, or would hold it in this form, so a real film may instead have other defects, clusters or a second phase.", "our tests": "We compared about 680 of our results with about 3 defects for each 100 sites, in PBEsol, with the dilute limit by another method and program, which they needn't match exactly. In hosts with ample carriers, about 530 defects with no spin gave a median of 0.99 times that limit, with four fifths between 0.78 and 1.22 times, and all between 0.3 and 2.5. Another 70 weak scatterers, whose limit is under 5 µΩ·cm, gave 0.8 to 2.3 times, and 34 that were run with spin 0.2 to 1.9. In semimetals and other hosts with few carriers, 46 gave 0.1 to 3.3 times. That leaves out the cases that we call unresolved and ten whose guests lay in another place, and no larger amount was compared. The functionals share these errors, so their spread is no bound on them.", "lab check": "This method narrowly passed its lab check on crystals. r²SCAN (or PBEsol, for three with moments) was off by a factor of 1.32 on average, where our limit for passing is 1.35, against the measured residual resistivities of 21 crystals with 2 to 26% of vacancies or solutes. It gave 0.6 to 1.3 times the measured value, but 3.5 times for one nitride whose perfect crystal is unstable. It put in the right order all ten pairs that differ only in amount, and whose measured values differ by over 20%. None had interstitials or exchanged atoms, and none was of NiAl, TiN, Ru, Mo, Rh or Ir.", "doubts": ["The perfect crystal should give zero, but gives 17 µΩ·cm in r²SCAN, 19 µΩ·cm in PBEsol and 19 µΩ·cm in LDA, as the fit can take low transitions between a crystal's own bands for scattering. This value may be too high by about as much.", "Some of these results are doubtful; see the notes after them."], "results": {"r²SCAN": {"the residual resistivity, in µΩ·cm": 169, "the same from each cell alone, µΩ·cm": [173, 165, 170], "the same from η of 0.2 to 0.6 eV, µΩ·cm": 176, "the same for the perfect crystal, which should give zero, µΩ·cm": 17.2, "states at the Fermi level, per eV and atom": 0.5, "the perfect crystal's states there": 0.66}, "PBEsol": {"the residual resistivity, in µΩ·cm": 168, "the same from each cell alone, µΩ·cm": [173, 163, 169], "the same from η of 0.2 to 0.6 eV, µΩ·cm": 175, "the same for the perfect crystal, which should give zero, µΩ·cm": 18.7, "states at the Fermi level, per eV and atom": 0.55, "the perfect crystal's states there": 0.72}, "LDA": {"the residual resistivity, in µΩ·cm": 169, "the same from each cell alone, µΩ·cm": [174, 164, 170], "the same from η of 0.2 to 0.6 eV, µΩ·cm": 175, "the same for the perfect crystal, which should give zero, µΩ·cm": 18.9, "states at the Fermi level, per eV and atom": 0.56, "the perfect crystal's states there": 0.72}}, "the methods' range, as % of their mean": 1, "the resistivity over the number of defects for each 100 of all the sites, µΩ·cm": {"r²SCAN": 29, "PBEsol": 29, "LDA": 29}, "each element's rough share of the states at the Fermi level within the atoms' spheres, in r²SCAN, %": {"V": 94, "Si": 6}, "the relaxed cells, in PBEsol": {"density, g/cm³": 4.9, "the perfect crystal's density, g/cm³": 4.76, "swelling over the perfect crystal with as many sites, % by volume (unsure by 0.5 points or more)": 0.7, "the largest principal strain of any cell against the perfect crystal, at equal volumes, % (unsure by up to 2 points)": 0.8, "rms move of the atoms from their sites, Å": 0.06, "shortest and typical distance from an atom of the first element to the nearest of the second, Å": {"V–V": [2.44, 2.56], "V–Si": [2.45, 2.48], "Si–Si": [2.43, 2.48]}}, "the first cell": {"vectors, Å": [[-11.296, 3.924, 0.004], [2.261, 3.914, -12.776], [-6.764, -11.739, -6.383]], "atoms, Å": [["Si", -9.06, -1.24, -15.94], ["Si", -12.35, -0.63, -13.83], ["Si", -12.38, -4.55, -5.35], ["Si", -11.31, -2.64, -16.01], ["Si", -7.85, -3.28, -13.86], ["Si", -12.46, -7.21, -5.31], ["Si", -6.75, -5.2, -9.6], ["Si", -7.84, -4.56, -11.74], ["Si", -9.05, -6.52, -9.58], ["Si", -5.63, -7.18, -7.45], ["Si", -7.91, -7.18, -11.7], ["Si", -4.52, -1.27, -15.98], ["Si", -8.07, -0.58, -13.81], ["Si", -7.93, -4.55, -5.35], ["Si", -6.77, -2.65, -15.97], ["Si", -3.34, -3.27, -13.82], ["Si", -7.97, -7.21, -5.33], ["Si", -12.44, -0.63, -7.42], ["Si", -11.22, -2.56, -9.57], ["Si", -7.92, -3.22, -7.5], ["Si", -10.14, -3.2, -11.71], ["Si", -10.2, 3.32, -13.8], ["Si", -10.13, -0.63, -5.31], ["Si", -11.31, -2.62, -3.18], ["Si", -5.74, 0.68, -13.82], ["Si", -10.16, -3.22, -5.28], ["Si", -13.54, -1.26, -9.55], ["Si", -5.67, -4.54, -7.46], ["Si", -3.33, -4.53, -11.67], ["Si", -4.5, -6.55, -9.57], ["Si", -12.35, -3.27, -7.45], ["Si", -14.68, -3.27, -11.67], ["Si", -13.54, -1.3, -3.18], ["Si", -3.44, -0.62, -13.84], ["Si", -3.36, -4.55, -5.31], ["Si", -2.26, -2.63, -15.98], ["Si", -14.72, -3.27, -5.34], ["Si", -4.5, -1.28, -9.58], ["Si", -7.95, -0.63, -7.46], ["Si", -5.62, -0.62, -11.71], ["Si", -6.73, -2.64, -9.6], ["Si", -3.36, -3.27, -7.44], ["Si", -5.62, -3.28, -11.73], ["Si", -4.52, -1.29, -3.19], ["Si", -5.68, 3.3, -13.84], ["Si", -5.62, -0.64, -5.31], ["Si", -6.79, -2.63, -3.19], ["Si", -1.12, 0.67, -13.82], ["Si", -5.67, -3.28, -5.32], ["Si", -6.83, 2.6, -9.58], ["Si", -10.18, 3.29, -7.45], ["Si", -7.88, 3.3, -11.69], ["Si", -9.04, 1.17, -9.6], ["Si", -5.63, 0.64, -7.42], ["Si", -6.77, 2.63, -3.21], ["Si", -10.14, 3.3, -1.04], ["Si", -7.88, 3.27, -5.33], ["Si", -9.04, 1.24, -3.23], ["Si", -5.62, 0.63, -1.07], ["Si", -7.92, 0.62, -5.33], ["Si", -11.3, 2.66, -9.53], ["Si", -3.41, -0.64, -7.45], ["Si", -1.1, -0.6, -11.68], ["Si", -2.24, -2.63, -9.58], ["Si", -10.13, 0.62, -7.47], ["Si", -12.35, 0.67, -11.72], ["Si", -3.41, -0.64, -1.06], ["Si", -1.1, -0.65, -5.31], ["Si", -2.24, -2.61, -3.18], ["Si", -7.91, 4.61, -13.86], ["Si", -12.43, 0.68, -5.32], ["Si", -2.26, 2.65, -9.57], ["Si", -5.68, 3.27, -7.46], ["Si", -3.36, 3.29, -11.7], ["Si", -4.52, 1.28, -9.56], ["Si", -1.1, 0.64, -7.44], ["Si", -3.4, 0.65, -11.7], ["Si", -9.01, -9.1, -9.61], ["Si", -12.39, -8.47, -7.44], ["Si", -10.12, -8.46, -11.72], ["Si", -4.52, 1.27, -3.22], ["Si", -1.09, 0.61, -1.1], ["Si", -3.4, 0.64, -5.34], ["Si", -11.29, -5.19, -15.96], ["Si", -6.79, 5.27, -9.57], ["Si", -10.13, -7.18, -13.83], ["Si", -5.67, 4.59, -11.72], ["Si", -11.27, -5.17, -9.58], ["Si", -14.69, -4.53, -7.46], ["Si", -12.42, -4.55, -11.7], ["Si", -13.53, -6.55, -9.57], ["Si", -10.16, -7.16, -7.44], ["Si", -12.43, -7.19, -11.7], ["Si", -9.04, 6.63, -9.55], ["Si", -7.9, -8.46, -13.81], ["Si", 1.17, 3.33, -11.67], ["Si", 0.0, 1.3, -9.57], ["Si", -7.89, 4.59, -7.43], ["Si", -10.18, 4.59, -11.67], ["Si", -15.81, -5.18, -9.56], ["Si", -7.95, -8.46, -7.47], ["Si", -5.58, -8.48, -11.72], ["Si", -6.76, -10.51, -9.59], ["Si", -14.64, -7.18, -7.45], ["Si", -10.19, 4.54, -5.3], ["Si", -13.54, -1.26, -15.96], ["Si", -5.63, -4.61, -13.85], ["Si", -5.66, -8.5, -5.32], ["Si", -12.37, -3.27, -13.83], ["Si", -14.68, -3.23, -18.09], ["Si", -6.76, -5.22, -16.0], ["Si", -10.17, -4.54, -13.82], ["Si", -9.0, -6.5, -15.96], ["Si", -5.55, -7.22, -13.82], ["Si", -1.14, 4.58, -11.73], ["V", -14.66, -5.86, -5.37], ["V", -10.15, -2.01, -13.89], ["V", -9.02, -3.89, -15.92], ["V", -10.14, -5.85, -11.72], ["V", -7.89, -5.87, -7.47], ["V", -6.76, -7.84, -9.59], ["V", -10.06, -4.61, -7.42], ["V", -10.2, -5.89, -5.28], ["V", -5.65, -1.95, -13.85], ["V", -4.5, -3.89, -15.97], ["V", -12.43, -1.95, -11.68], ["V", -10.15, -1.95, -7.41], ["V", -9.0, -3.94, -9.63], ["V", -8.95, -1.41, -9.67], ["V", -10.2, -0.66, -11.71], ["V", -12.45, -1.95, -5.33], ["V", -7.97, 2.01, -13.84], ["V", -6.78, -0.03, -15.96], ["V", -9.03, -1.43, -3.19], ["V", -5.62, -5.88, -11.69], ["V", -14.67, -1.95, -7.44], ["V", -13.53, -3.89, -9.56], ["V", -5.66, -5.87, -5.32], ["V", -1.16, -1.91, -13.85], ["V", -11.3, 0.0, -16.02], ["V", -10.28, 0.79, -13.78], ["V", -7.83, -1.97, -11.77], ["V", -5.63, -1.96, -7.44], ["V", -4.51, -3.91, -9.57], ["V", -7.88, -1.94, -5.35], ["V", -3.39, 1.97, -13.82], ["V", -4.52, -3.9, -3.18], ["V", -10.14, 2.05, -11.64], ["V", -7.91, 1.97, -7.45], ["V", -6.76, -0.04, -9.53], ["V", -7.84, 0.7, -11.71], ["V", -10.15, 1.97, -5.37], ["V", -7.88, 1.97, -1.1], ["V", -6.79, -0.01, -3.18], ["V", -3.36, -1.94, -11.71], ["V", -1.13, -1.96, -7.44], ["V", -11.33, 0.05, -9.53], ["V", -3.4, -1.96, -5.32], ["V", 1.12, 1.97, -13.78], ["V", -11.3, -0.01, -3.21], ["V", -11.26, 2.51, -3.17], ["V", -5.63, 2.0, -11.69], ["V", -3.39, 1.96, -7.45], ["V", -2.26, 0.02, -9.57], ["V", -5.64, 1.96, -5.33], ["V", -10.15, -9.79, -7.51], ["V", -2.26, -0.01, -3.22], ["V", -7.92, 5.88, -11.7], ["V", -12.39, -5.87, -13.82], ["V", -4.52, 3.9, -9.56], ["V", -14.56, -4.58, -13.83], ["V", -12.52, -4.6, -18.11], ["V", -14.68, -5.88, -11.65], ["V", -12.41, -5.85, -7.49], ["V", -11.28, -7.84, -9.61], ["V", -1.12, 1.99, -11.69], ["V", -10.16, 5.86, -7.45], ["V", -9.05, 3.93, -9.56], ["V", -1.11, 1.96, -5.33], ["V", -5.66, -9.76, -7.47], ["V", -9.03, 3.89, -3.18], ["V", -5.65, -5.88, -18.15], ["V", -14.61, -1.95, -13.75], ["V", -13.56, -3.85, -15.97], ["V", -4.49, -6.4, -15.93], ["V", -10.18, -5.88, -18.08], ["V", -7.88, -5.88, -13.82], ["V", -6.77, -7.82, -15.93], ["V", -8.02, -4.62, -18.11]]}, "notes_on_the_results": {"doubts": ["The perfect crystal has few or slow carriers, which so few k-points sample poorly, so with few or weak defects the value may be off severalfold."]}, "run_times": ["relaxations with the learned potential PET-MAD, and not DFT, 4 runs (189 atoms): 21 to 39 s each on 4 vCPUs (AMD EPYC, Intel Xeon).", "PBEsol test for moments, in VASP, 4 runs (189 atoms): 1,002 to 2,079 s each on 32 vCPUs (AMD EPYC, Intel Xeon).", "PBEsol relaxation, in VASP, 4 runs (189 atoms): 495 to 1,995 s each on 32 vCPUs (AMD EPYC, Intel Xeon).", "r²SCAN single point with optical matrix elements, in VASP, 6 runs (189 atoms): 1,369 to 5,167 s each on 32 vCPUs (AMD EPYC, Intel Xeon).", "PBEsol single point with optical matrix elements, in VASP, 6 runs (189 atoms): 1,153 to 2,209 s each on 32 vCPUs (AMD EPYC, Intel Xeon).", "LDA single point with optical matrix elements, in VASP, 6 runs (189 atoms): 812 to 2,113 s each on 32 vCPUs (AMD EPYC, Intel Xeon)."]}